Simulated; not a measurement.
{"formula": "Ba2ZrS4", "space_group": "I4/mmm", "property": "point defect", "of": {"defect": "V on Zr's site"}, "method": {"name": "r²SCAN+rVV10 supercell at one k-point, searched from several starting structures in PBEsol, corrected for its size, and set against HSE06's band edges", "program": "VASP 6.6.1, with our DFT code for the band edges and the permittivity, and pydefect 0.10.1 for the correction", "known_error": "Twenty-nine levels of Ti to Cu, nearly all in tetrahedral semiconductors, were 0.2 eV from measured ones on average, but both in gaps of over 3.5 eV were 0.8 too high; formation energies were 0.5 eV off for Schottky and Frenkel pairs, nearly all in halides, and a like calculation of neutral oxygen vacancies was 0.8 eV off."}, "notes": ["Charges from +1 to −3 were calculated, in a supercell of 56 atoms whose images lie 9.9 Å apart. There, at one mean-value k-point, away from Γ, VASP relaxed 29 defect structures with PBEsol, and then, with r²SCAN+rVV10, the best at each charge that the defect held. A relaxation stops, often at its first step in the second functional, once it is predicted to gain under 4 meV more in the first or 8 meV in the second, and that gain is counted. One that runs out of steps may have up to 50 meV left. The size correction (after Kumagai and Oba) uses a static permittivity of 17 to 47 by axis.", "Where V has a partly filled d or f shell, its levels are less sure, since r²SCAN misplaces such a shell.", "Only the nearest neighbours are listed, so longer bonds may be left out."], "caution": "Some of these results are doubtful; see the notes after them.", "values": {"host_band_gap_eV": 1.36, "stable_charges": [1, 0, -1], "transition_levels": [{"charges": "+1/0", "above_valence_band_eV": 0.62, "below_conduction_band_eV": 0.74}, {"charges": "0/-1", "above_valence_band_eV": 1.03, "below_conduction_band_eV": 0.32}], "formation_energy_with_fermi_level_at_valence_band_top_eV": {"+1": 0.02, "0": 0.64, "-1": 1.68, "-2": 3.4}, "formation_energy_with_fermi_level_in_mid_gap_eV": 0.64, "growth_for_these_energies": {"favours_the_defect": "most", "chemical_potentials_from_elements_at_0_K_eV": {"V": -1.97, "Zr": -4.25}, "in_equilibrium_with": ["solid Ba₃V₂S₇ (structure by analogy)", "solid Ba₃VS₅ (structure by analogy)"]}, "unpaired_electrons": {"+1": 0, "0": 1, "-1": 2}, "capture_of_a_carrier": {"charge_before": 1, "captures": "electron", "zero_phonon_line_eV": 0.74, "relaxation_energy_eV": 0.58, "mean_phonon_energy_meV": 34, "huang_rhys_factor": 17.3, "classical_barrier_to_nonradiative_capture_eV": 0.01, "emission_peak_if_radiative_eV": null, "emission_width_at_300_K_eV": null}}, "structure": {"cell": {"a": 4.959, "c": 15.761}, "sites": [["Ba", "4e", 0, 0, 0.3582], ["Zr", "2a", 0, 0, 0], ["S", "4c", 0, 0.5, 0], ["S", "4e", 0, 0, 0.1636]], "relaxed_in": "r²SCAN+rVV10", "starting_structure": "a calculated one from the Materials Project"}, "ground_state": {"method": "r²SCAN+rVV10", "program": "our DFT code", "energy_above_hull_meV_per_atom": 0, "magnetic_order": "none"}, "notes_on_the_results": {"notes": ["The perfect crystal gains by a distortion that a defect or a carrier set off in another calculation, so it is probably unstable at 0 K, and these numbers are for the undistorted form.", "Aligned by the mean electrostatic potential, HSE06's valence-band top lies 0.35 eV below r²SCAN+rVV10's, and its conduction-band bottom 0.12 eV above r²SCAN+rVV10's, whose gap is 0.89 eV with the supercell's settings. Unless it is said below, a deep level stays put while those edges move, so its depth changes by that edge's shift.", "At a charge of +1, it has 6 S at 2.17 to 2.63 Å, where Zr had 6 S at 2.48 to 2.58 Å, and lies 0.3 Å off the site. At a charge of 0, with one unpaired electron and 82% of the atoms' spin on one V, it has 6 S at 2.31 to 2.54 Å, where Zr had 6 S at 2.48 to 2.58 Å. At a charge of −1, with two unpaired electrons and 91% of the atoms' spin on one V, it has 6 S at 2.44 to 2.50 Å, where Zr had 6 S at 2.48 to 2.58 Å.", "At a charge of +1 the defect can capture an electron from the conduction-band bottom, which frees 0.74 eV. The atoms then move, by 3.0 amu^½ Å in mass-weighted distance, and give 0.58 eV to phonons, so the emission peaks at 0.16 eV. Of that relaxation, 0.21 eV is the correction for the cell's size, mostly for the ions' polarisation beyond it. The motion and its forces are only those within the cell. By the forces that set off that motion, the phonons' mean energy is 34 meV, and so the Huang–Rhys factor is 17. That makes the band 0.33 eV wide at half its height in the cold, and 0.44 eV at 300 K. The two states' parabolas cross 0.01 eV up, which is the classical barrier to capture without light. Any error in HSE06's gap passes into these energies. Stiff modes rule the phonons' mean energy, so the Huang–Rhys factor is a lower bound. This isn't the light of a transition within V's own d or f shells, which wasn't calculated. By these energies so much of what the capture frees goes to phonons that it would hardly give light, so its peak and width are only for information. In our tests in GaN, this method's emission peaks were 0.15 to 0.9 eV too low.", "The remaining notes are on the crystal's structure and ground state.", "At its size, the gap in r²SCAN+rVV10 is typically 20 to 40% too narrow, by our tests, and can be under half the real one."]}, "run_times": {"this_property": ["Our DFT code, r²SCAN single point, 2 runs (7 atoms): 6 s (75 k-points) and 11 s (243 k-points) on 4 vCPUs (AMD EPYC).", "Our DFT code, r²SCAN single point with band energies, 3 runs (7 atoms, 147 k-points): from 7 s (bands at 4 k-points) to 12 s (bands at 66 k-points) on 4 vCPUs (AMD EPYC), summing to 28 s.", "Our DFT code, HSE06 single point with band energies (7 atoms, 72 k-points, bands at 1 k-point): 32 s on 16 vCPUs (AMD EPYC).", "Our DFT code, r²SCAN DFPT Γ-point phonons, permittivity and Born charges with their ground state (7 atoms, 147 k-points, 1,176-point k-mesh for the density and further k-points of its own for the field's response): 52 s on 16 vCPUs (AMD EPYC).", "Our DFT code, r²SCAN DFPT Γ-point phonons with their ground state (7 atoms, 512 k-points): 44 s on 16 vCPUs (AMD EPYC).", "pydefect, finite-size charge corrections, 41 runs: 2 to 6 s each on 4 vCPUs (AMD EPYC), summing to 2.0 min.", "Its runs, timed or not, include those on the perfect crystal, and any on an element, but not those behind its hull of competing phases."]}}